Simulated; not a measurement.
{"formula": "Ca2Pd3Ge", "space_group": "R-3m", "property": "core-level binding energy in X-ray photoemission", "of": {"line": "Pd 3d5/2"}, "method": {"name": "HSE06 without the valence electrons' spin–orbit coupling, with a core electron lifted to the Fermi level on one atom in a supercell of 48 atoms, and the valence electrons relaxed (ΔSCF)", "program": "dft", "known_error": "In our tests without moments, this calculation in HSE06 put 15 measured lines of elements past Ti too low by 0.4 to 2.8 eV, so only differences between one element's crystals should be set against measurements."}, "notes": ["The energies are the calculation's own, with no measured line to set their scale. In the supercell, the DFT code's search for a lower state of the electrons was off. Satellites, vibrations and surfaces are left out."], "structure": {"cell": {"a": 5.614, "c": 12.318}, "sites": [["Ca", "6c", 0, 0, 0.3716], ["Pd", "9d", 0.5, 0, 0.5], ["Ge", "3a", 0, 0, 0]], "relaxed_in": "r²SCAN", "starting_structure": "a calculated one from the Materials Project"}, "values": {"binding_energy_from_the_fermi_level_eV": 334.36, "counted_from": "the Fermi level"}, "ground_state": {"method": "r²SCAN", "program": "dft", "energy_above_hull_meV_per_atom": 0, "magnetic_order": "none"}, "notes_on_the_results": {"notes": ["The same calculation in plain r²SCAN gives 336.68 eV. Part of that difference is the core's own, and alike in all of the element's crystals."]}, "run_times": {"this_property": ["HSE06 single point (6 atoms, 6×6×6 k-mesh): 37 s on 16 vCPUs (AMD EPYC).", "HSE06 ΔSCF core-level binding energy from a ground state and a spin-polarised core-hole run (48 atoms, 3×3×3 k-mesh): 45 min on 32 vCPUs (Intel Xeon).", "r²SCAN single point (6 atoms, 6×6×6 k-mesh): 7 s on 4 vCPUs (AMD EPYC).", "r²SCAN ΔSCF core-level binding energy from a ground state and a spin-polarised core-hole run (48 atoms, 3×3×3 k-mesh): 79 s on 16 vCPUs (AMD EPYC).", "Together these used 25 vCPU-hours."]}}